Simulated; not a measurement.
{"formula": "Ba2Ru3O9(OH)", "space_group": "P2_12_12_1", "property": "Mössbauer parameters", "of": {"nucleus": "99Ru"}, "method": {"name": "r²SCAN", "program": "dft", "known_error": "In our tests its isomer shifts missed 11 measured ones by 0.06 mm/s on average, of a range of 1.9."}, "notes": ["The parameters are for atoms at rest. Velocities are for the γ ray of 89.4 keV. The coupling is eQVzz, for the excited level's tabulated quadrupole moment Q of +231 mb (Stone, IAEA, INDC(NDS)-0833, 2021). A site's number counts its element's sites in the structure's order.", "The hyperfine field rests on the calculated magnetic order, leaves out its orbital and dipolar parts, which can be as large, and isn't given as a value. In our tests on two oxides, with parallel spins, it was 0.9 and 2.9 times the measured one.", "The isomer shift is against Ru metal, from the density at the nucleus by a straight line that is fitted to the measured shifts of 11 sites. Four of those are complex ions, which we calculated in salts of our own choice. We haven't compared this nucleus's calculated couplings with measured ones.", "The gradients are those of the magnetic state, whose order, uneven filling of the orbitals or slight distortion can give a site a gradient or an asymmetry that the structure's symmetry forbids.", "The gradient at Ru depends on how its open d shell is filled, which spin–orbit coupling, left out here, can change. In our tests on four salts of Fe with nearly degenerate d orbitals, the splittings were mostly 1.6 to 3 times too large.", "Where the asymmetry is near 1, the signs and Vzz's axis say little.", "The remaining notes are on the crystal's structure and ground state.", "r²SCAN can choose the wrong magnetic order, or give one to a crystal that really has none."], "caution": "The crystal's structure or ground state is in some doubt; see the notes after the results.", "values": {"sites": {"Ru1": {"isomer_shift_mm_per_s": 0.07, "quadrupole_coupling_mm_per_s": -0.21, "Vzz_1e21_V_per_m2": -2.72, "asymmetry": 0.74, "Vzz_axis": "at 14° to its shortest bond (to O)", "contact_hyperfine_field_T": null}, "Ru2": {"isomer_shift_mm_per_s": 0.02, "quadrupole_coupling_mm_per_s": -0.4, "Vzz_1e21_V_per_m2": -5.21, "asymmetry": 0.91, "Vzz_axis": "towards a neighbouring O", "contact_hyperfine_field_T": null}, "Ru3": {"isomer_shift_mm_per_s": 0.04, "quadrupole_coupling_mm_per_s": -0.21, "Vzz_1e21_V_per_m2": -2.74, "asymmetry": 0.79, "Vzz_axis": "at 32° to its shortest bond (to O)", "contact_hyperfine_field_T": null}}, "mean_isomer_shift_mm_per_s": 0.04}, "structure": {"cell": {"a": 7.066, "b": 9.896, "c": 12.26}, "sites": [["Ba", "4a", 0.2222, 0.1298, 0.3885], ["Ba", "4a", 0.2276, 0.667, 0.6032], ["Ru", "4a", 0.0643, 0.0108, 0.6501], ["Ru", "4a", 0.0726, 0.4946, 0.3373], ["Ru", "4a", 0.246, 0.2594, 0.7471], ["O", "4a", 0.0075, 0.353, 0.7697], ["O", "4a", 0.0022, 0.8246, 0.2278], ["O", "4a", 0.0324, 0.9433, 0.5139], ["O", "4a", 0.0389, 0.4408, 0.4947], ["O", "4a", 0.131, 0.0998, 0.7999], ["O", "4a", 0.1317, 0.5703, 0.1933], ["O", "4a", 0.1646, 0.189, 0.607], ["O", "4a", 0.1671, 0.6704, 0.3866], ["O", "4a", 0.1783, 0.0644, 0.1596], ["O", "4a", 0.1823, 0.593, 0.841], ["H", "4a", 0.1384, 0.3809, 0.5195]], "relaxed_in": "r²SCAN", "starting_structure": "a calculated one from the Materials Project"}, "ground_state": {"method": "r²SCAN", "program": "dft", "energy_above_hull_meV_per_atom": 0, "magnetic_order": "ferrimagnetic"}, "notes_on_the_results": {"notes": ["At Ru1 the calculation gives a contact hyperfine field of +51.2 T, counted as positive along the crystal's net spin moment.", "At Ru2 the calculation gives a contact hyperfine field of −40.6 T, counted as positive along the crystal's net spin moment.", "At Ru3 the calculation gives a contact hyperfine field of −43.5 T, counted as positive along the crystal's net spin moment.", "By Löwdin's projections, Ru1's d orbitals hold 6.00 electrons, and dxy + dx²−y² − (dxz + dyz)/2 − dz² is −0.08, with z along the axis of Vzz; Ru2's d orbitals hold 5.98 electrons, and dxy + dx²−y² − (dxz + dyz)/2 − dz² is −0.02, with z along the axis of Vzz; Ru3's d orbitals hold 5.96 electrons, and dxy + dx²−y² − (dxz + dyz)/2 − dz² is +0.05, with z along the axis of Vzz. These counts move charge from anions to cations, so they compare only between sites with like neighbours, and to about 0.03 electron. A positive imbalance makes Vzz more positive, but uneven p orbitals, which aren't counted, often outweigh it.", "The remaining notes are on the crystal's structure and ground state.", "Without a U, the gap in r²SCAN of a compound with moments on an open d shell can be several times too narrow.", "The ground state leaves out spin–orbit coupling, which is strong on Ru, and can change or remove the moments, and with them the order and any gap."]}, "run_times": {"this_property": ["r²SCAN single point with electric field gradients (64 atoms, 54 k-points, spin-polarised): 3.7 min on 16 vCPUs (AMD EPYC).", "r²SCAN single point (64 atoms, 54 k-points, spin-polarised): 5.8 min on 16 vCPUs (AMD EPYC).", "Together these used 2.5 vCPU-hours."]}}